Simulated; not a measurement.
{"formula": "BaCa4", "space_group": "Immm", "property": "relaxed structure and formation energy", "method": {"name": "r²SCAN", "program": "dft", "known_error": "On alloys and other crystals with few anions or none in our tests, it missed measured formation enthalpies by 0.05 eV per atom and volumes by 1.5% on average. Its competing phases and elements may have used any of our builds. Put on one zero, their energies agreed within 0.13 meV per atom in nine of ten, but about one magnetic run in fifty ended in another state."}, "notes": ["A learned potential took the relaxation's first steps, and DFT finished it. No distortion of lower symmetry was looked for, except any that an order of spins or orbitals brings, so the crystal may be unstable against one.", "The hull is built from a list of measured and predicted phases of these elements, in the same method. Most of those were relaxed by a learned potential and then loosely by DFT, which in a few left the potential's cell as it was.", "The states at the Fermi level are averaged over about 0.1 eV.", "A label such as Ca1 counts that element's sites, in the structure's order.", "The formation energy is relative to bcc Ba and fcc Ca."], "caution": "Some of these results are doubtful; see the notes after them.", "values": {"formation_energy_eV_per_atom": 0.023, "energy_above_hull_meV_per_atom": 23, "cohesive_energy_eV_per_atom": 2.05, "band_gap_eV": 0.0, "states_at_fermi_level_per_eV_per_atom": 0.75, "unenhanced_sommerfeld_coefficient_mJ_per_K2_per_mol_of_atoms": 1.76, "density_g_per_cm3": 2.05, "volume_Å3_per_atom": 48.1, "magnetic_order": "ferromagnetic", "kind_of_order_is_decided_in_this_method": true, "net_moment_μB_per_formula_unit": 0.26, "dimensions_of_bonding": 3, "is_polar": false, "nearest_neighbours_Å": {"Ca–Ca": 3.8, "Ba–Ba": 3.97}, "neighbours": {"Ba": "2 Ba at 3.97 Å and 12 Ca (8 at 4.27 and 4 at 4.43 Å)", "Ca1": "7 Ca at 3.80 to 3.97 Å and 4 Ba at 4.27 Å", "Ca2": "10 Ca at 3.86 to 4.05 Å and 2 Ba at 4.43 Å [anticuboctahedron]"}, "lowest_mixture_of_other_formulas": [{"formula": "Ca", "share_of_atoms": 0.8}, {"formula": "Ba", "share_of_atoms": 0.2}], "energy_above_that_mixture_meV_per_atom": 23}, "structure": {"cell": {"a": 3.974, "b": 6.532, "c": 18.529}, "sites": [["Ba", "2a", 0, 0, 0], ["Ca", "4i", 0, 0, 0.3974], ["Ca", "4j", 0.5, 0, 0.2137]], "relaxed_in": "r²SCAN", "before_relaxation": {"source": "a calculated one from the Alexandria database", "space_group": "Immm", "cell": {"a": 3.928, "b": 6.492, "c": 18.223}, "sites": [["Ba", "2a", 0, 0, 0], ["Ca", "4i", 0, 0, 0.3972], ["Ca", "4j", 0.5, 0, 0.2118]]}}, "notes_on_the_results": {"notes": ["Another structure of this formula, one built by analogy with a form of BaSr₄, in space group R-3m, lies 1 meV per atom below the crystal, which counts as a tie, and its volume is about 4% smaller.", "DFT often gives a metal weak moments that the real one lacks, so this one's may not be real."]}, "run_times": {"relaxation_and_ground_state": ["The learned potential PET-MAD, first guess at the structure, which DFT may not use (5 atoms): 16 s on 4 vCPUs (Intel Xeon).", "r²SCAN single point, 12 runs (5 atoms): from 11 s (200 k-points, light settings) to 81 s (200 k-points, spin-polarised, light settings) on 4 vCPUs (Intel Xeon), summing to 10 min.", "r²SCAN single point, 5 runs (spin-polarised, light settings): from 10 s (10 atoms, 100 k-points) to 82 s (20 atoms, 96 k-points) on 16 vCPUs (Intel Xeon), summing to 2.6 min.", "r²SCAN relaxation, 11 runs: from 15 s (5 atoms, 400 k-points, 5 steps) to 84 s (5 atoms, 400 k-points, spin-polarised, 5 steps) on 16 vCPUs, summing to 8.2 min.", "r²SCAN single point with band energies, 2 runs (5 atoms, 400 k-points, bands at 185 k-points, spin-polarised): 29 to 65 s each on 16 vCPUs (Intel Xeon).", "Together these used 4.0 vCPU-hours."]}}